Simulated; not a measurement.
{"formula": "SiO2", "space_group": "Pm-3m", "property": "refractive index and optical absorption", "method": {"name": "r²SCAN by independent particles, moved to HSE06's gap, without excitons, local fields, phonons or spin–orbit coupling", "program": "dft", "known_error": "In our tests on 54 crystals with direct gaps over 1.2 eV, it missed the refractive index measured below the gap by 3% on average, while Abbe numbers were about a quarter too high, and absorption near the edge was often only half the measured."}, "notes": ["The onsets share the error of HSE06's gap. In our tests on 19 crystals other than halides to which it gave over 6 eV, HSE06 missed the measured gap, mostly an edge of absorption, by 0.65 eV on average, and was usually too narrow.", "The remaining notes are on the crystal's structure and ground state.", "A real form can lie above another if it is made at high pressure or temperature. DFT can also misrank two forms, as r²SCAN puts rutile above anatase, and hcp Co above bcc.", "The gap in r²SCAN is typically 20 to 30% too narrow, by our tests."], "caution": "The crystal's structure or ground state is in some doubt; see the notes after the results.", "structure": {"cell": {"a": 11.909}, "sites": [["Si", "24k", 0, 0.1833, 0.3689], ["O", "12h", 0.2166, 0.5, 0], ["O", "12i", 0, 0.2965, 0.2965], ["O", "24m", 0.1109, 0.1109, 0.3396]], "relaxed_in": "r²SCAN", "starting_structure": "a measured one from the Crystallography Open Database"}, "values": {"refractive_index_at_long_wavelengths": 1.31, "electronic_permittivity": 1.71, "refractive_index_at_589_nm": 1.31, "abbe_number": 85, "onset_of_direct_absorption_at_1_per_μm_eV": 9.16, "onset_above_band_gap_eV": 1.79, "onset_of_direct_absorption_at_10_per_μm_eV": 9.47, "direct_absorption_at_589_nm_per_μm": 0, "efficiency_of_an_ideal_solar_cell_0.5_μm_thick_by_direct_absorption_percent": 0.0}, "measured": ["Measured on SiO2 (amorphous): electronic permittivity 2.25.", "Measured on SiO2 (phase not stated): electronic permittivity 2.37.", "Measured on SiO2 (amorphous): electronic permittivity 2.1.", "Measured on SiO2 (quartz, P3121): refractive index 1.5418 (at 656.3 nm, 293 K).", "Measured on SiO2 (quartz, P3121): refractive index 1.553 (at 589.3 nm, 293 K).", "Measured on SiO2 (amorphous, silica glass): refractive index 1.459 (fibre)."], "ground_state": {"method": "r²SCAN", "program": "dft", "energy_above_hull_meV_per_atom": 25, "magnetic_order": "none"}, "notes_on_the_results": {"notes": ["Every transition is moved up by 1.00 eV, which makes the least direct gap 7.38 eV, as in HSE06. That is also its band gap, to within 0.02 eV.", "The transition across r²SCAN's least direct gap, at Γ, is forbidden or nearly so: its Kane energy 2|p|²/m is under 0.01 eV. The first transition at that point whose mean Kane energy is 1 eV or more lies 2.00 eV higher.", "Direct absorption that is under 1 per μm, but can still matter in a thick piece, begins at the least direct gap of 7.38 eV.", "Up to 14 eV, the mean ε₂, smoothed by 0.1 eV, has peaks of 0.71 at 10.0 eV, 2.2 at 11.6 eV and 1.6 at 12.4 eV.", "The remaining notes are on the crystal's structure and ground state.", "The crystal lies 25 meV per atom above another structure of this formula, a measured one (COD 9005017) in space group P3_221."]}, "run_times": {"this_property": ["HSE06 single point with band energies (72 atoms, 4 k-points, bands at 2 k-points): 67 s on 32 vCPUs (AMD EPYC).", "r²SCAN single point with independent-particle optics (72 atoms, 3×3×3 k-mesh, 526 bands, k·p interpolation between the k-points): 2.3 min on 16 vCPUs (Intel Xeon).", "r²SCAN single point with independent-particle optics (72 atoms, 3×3×3 k-mesh, 1 k-point for the optics, 196 empty bands): 91 s on 16 vCPUs (Intel Xeon).", "Together these used 96 vCPU-minutes."]}}